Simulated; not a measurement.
{"formula": "La2CoAgN", "space_group": "P4/mmm", "property": "optical response and colour of a metal", "method": {"name": "r²SCAN", "program": "dft", "known_error": "In our tests on 21 metals, its reflectance near 633 nm missed the measured one by 4 percentage points in the median, but by 19 to 28 in copper, TiN and AuAl₂, and in an earlier test by 38 in VN."}, "notes": ["The spectrum is that of independent particles, without local fields or spin–orbit coupling. The free electrons' damping isn't calculated, but taken as 0.1 eV. The transitions between bands are smeared by 0.1 eV, and their lifetimes, which would smooth peaks and dips, are left out.", "A reflectance is a flat surface's at normal incidence, and the colour is that of its mirror reflection in daylight. They and ε are means over polarisations. The film is free-standing and has that mean ε, and the sunlight is AM1.5G. The sphere is far smaller than the wavelength, and a value for a range is a mean over photon energy.", "r²SCAN puts the filled d bands of Ag too high, so any transitions from them begin too low, in a true metal by some tenths of an eV. These are the figures of the magnetic order that is given, and can change much with that order. The plasma energy and colour can be far off if the moments are false. r²SCAN misplaces the f levels of La, so the transitions from or to them are unreliable.", "The lowest plasmon is taken as the first energy at which ε₁ rises through zero with an ε₂ under 2, or under 5 if that zero is sharp. The strongest peak of energy loss can lie far higher. Over 8 eV ε₁ often grazes zero, so the plasmon can be many eV wide, and another zero could have counted. Its energy hasn't been tested against measurement.", "The remaining notes are on the crystal's structure and ground state.", "r²SCAN can give a metal moments that are too large, or that the real one lacks, and can choose the wrong order.", "r²SCAN puts the magnetic metals Cr, Fe and Co too low in energy beside many of their compounds, so this crystal's energy above the hull may be too high."], "values": {"unscreened_plasma_energy_of_free_electrons_eV": 3.24, "polarisation_of_plasmon_and_onset": "along c", "lowest_plasmon_eV": 10.52, "interband_onset_eV": null, "reflectance_percent": {"450 nm": 46, "550 nm": 52, "633 nm": 49, "650 nm": 49}, "permittivity_at_633_nm": {"ε1": 0.81, "ε2": 16}, "interband_ε2": {"0.5 eV": 33, "0.75 eV": 28, "1 eV": 29, "1.25 eV": 26, "1.5 eV": 18, "2 eV": 16, "3 eV": 7.9, "5 eV": 5.5}, "colour_CIELAB": {"L*": 76, "a*": -1, "b*": 5, "C*": 5}, "sunlight_absorbed_by_an_opaque_piece_percent": 46, "daylight_through_a_10_nm_film_percent": 32, "width_of_hyperbolic_range_eV": null, "absorption_of_a_small_sphere_in_water_um2_per_um3": {"400 to 700 nm": 23, "700 to 1350 nm": 7.0}, "mean_interband_ε2_from_800_to_2500_nm": 27}, "structure": {"cell": {"a": 5.299, "c": 3.681}, "sites": [["La", "2e", 0, 0.5, 0.5], ["Co", "1a", 0, 0, 0], ["Ag", "1c", 0.5, 0.5, 0], ["N", "1b", 0, 0, 0.5]], "relaxed_in": "r²SCAN", "starting_structure": "a calculated one from the Alexandria database"}, "ground_state": {"method": "r²SCAN", "program": "dft", "energy_above_hull_meV_per_atom": 93, "magnetic_order": "antiferromagnetic"}, "notes_on_the_results": {"notes": ["The free electrons' plasma energy is 3.24 eV (2.9 across c and 3.9 along c). The plasmon is given for light polarised along c, where the crystal conducts best. That polarisation's ε₁ first rises through zero at 0.80 eV, but with an ε₂ of 31 that is too damped to count as a plasmon. The lowest zero that is sharp, or has little loss, is the plasmon at 10.52 eV.", "For light polarised along c, the ε₂ of the transitions between bands is already over 1 at 0.3 eV, the lowest energy that is looked at, so no onset is given. A clear window, in which it stays under 1 just above the plasmon, is looked for only where the plasmon lies under 5 eV.", "At 633 nm, by axis, ε is 2.9 + 16i across c and −3.4 + 14i along c. Depending on the polarisation, it reflects 47% across c and 54% along c, a contrast of 7 points.", "The absorption of a small sphere of it in water has no strong, clear peak between 0.5 and 5 eV, but rises to 73 μm² per μm³ by 5 eV. The sphere's plasmon needs ε₁ near −3.5 and a small ε₂.", "From 5.65 eV to 7.02 eV, ε₁ is negative for one polarisation and positive for another, and that is the widest of several such stretches. But to count as hyperbolic it has to be larger in size than ε₂ in both, and no such range is 0.05 eV wide. Within that stretch it comes nearest at 6.24 eV, where ε is 0.76 + 4.5i across c and −1.1 + 5.7i along c.", "The order of its spins splits polarisations that the structure makes alike, so its contrast between polarisations and any hyperbolic range may owe something to that order, and aren't given as values."]}, "run_times": {"this_property": ["r²SCAN single point with independent-particle optics (10 atoms, 420 k-points, 210-point k-mesh for the optics, 183 bands, k·p interpolation between the k-points, spin-polarised): 2.3 min on 16 vCPUs (AMD EPYC)."]}}